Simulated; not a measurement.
{"property": "migration barrier of a dopant or an impurity", "host": "In2O3", "host_structure": "bixbyite", "guest": "H", "defect": "interstitial H", "charge": 1, "unpaired_electrons": 0, "choice_of_charge": "A rough first look in r²SCAN tried the charges +1 and −1, and set aside −1, for which it had no lowest form that held its carriers. This one was taken as the only one left. It needn't be the stable one at a given Fermi level.", "definition": "The highest point of the lowest path that was found on which the guest can travel without end in at least one direction, counted from the defect's lowest form (a form is a relaxed local minimum), at a fixed charge and spin. As for diffusion in equilibrium, the path needn't pass through that form, though a guest that starts there has to get out of it first. The guest may take a host atom's site while that atom stays beside it (within 3.3 Å for the lowest form, unless the path has a lower one, and about 4.7 Å on the way, or 0.3 Å more in the larger cell). It leaves out the energy to form the defect, and any trapping at others.", "method": "Plane-wave PAW DFT in our DFT code, on the host's r²SCAN lattice, with the supercell fixed and all atoms free. Forms were relaxed from many starts and joined by climbing-image elastic bands, in r²SCAN at 420 eV, in 80 sites with one mean-value k-point. The search then went on from its low forms and hops in 320 sites with one mean-value k-point. In all it took 97 relaxations and 63 bands in r²SCAN. r²SCAN's barrier is from single points on the deciding structures, at 520 eV with 2×2×2 k-points. HSE06's adds to each of those the change from r²SCAN to HSE06 in the 80-site cell, where both relaxed the forms and the bands. HSE06 had no search of its own. The barrier has no spin polarisation. Single points at 420 eV, with the searches' k-points, then tested the lowest form and the highest saddle against r²SCAN's triplet and, if that lay under 2.5 eV above, against a start with opposite spins. Warnings about magnetism can come from those. A charged cell has a uniform background, and no correction, which would nearly cancel in a barrier. There is no zero-point, thermal, spin–orbit or added dispersion term.", "known_errors": "Against measured barriers of interstitials, r²SCAN missed 13 in covalent semiconductors, mostly silicon, by 0.11 eV on average (at worst 0.75 too low); 5 of H, Li and He in TiO₂, SnO₂ and In₂O₃ by 0.42 eV on average (at worst 1.15 too low); and 10 loosely measured ones, most in nitrides, by 0.43 eV on average (at worst 1.15 too low). HSE06 did about as well. None was of a halogen or in HfO₂, ZrO₂ or Al₂O₃, and a measured barrier can include trapping or be along a harder direction. The search can miss a lower form or path. A second one, with other random starts and twice the effort, moved 3 of 97 barriers by over 0.1 eV. VASP, on the same structures, came within 0.02 eV of 18 r²SCAN barriers of closed-shell defects in hosts with a gap, on average, and 0.11 at worst.", "migration_barrier_eV": {"r2SCAN": 0.81, "HSE06": 0.81}, "r2SCAN_barrier_is_for_travel": "in all three dimensions", "directions": {"about": "These are r²SCAN's as relaxed, and those by extent count from form A. Directions and planes are in the conventional cell, and stand for their equivalents, which together may span more dimensions than one path does. All but the lowest had a lighter search, and so are upper bounds.", "r2SCAN_barriers_by_extent_of_travel_eV": {"in all three dimensions": 0.81}}, "path": {"about": "Structures and energies here are r²SCAN's as relaxed, before the final single points, and energies count from form A. A letter stands for all of a form's copies by symmetry, and a hop may be taken either way. Up to five of the lowest forms are listed, with those on the path. Other atoms than those named may lie well off their sites.", "forms": {"A": {"r2SCAN_energy_eV": 0.0, "is": "H between the sites. Nearest to the guest are 1 O at 0.98 Å and 1 O at 1.79 Å."}, "B": {"r2SCAN_energy_eV": 0.41, "is": "H between the sites. Nearest to the guest are 1 O at 0.99 Å."}, "C": {"r2SCAN_energy_eV": 0.68, "is": "H between the sites. Nearest to the guest are 1 O at 0.97 Å."}}, "hops": [{"hop": 1, "between": ["B", "A"], "largest_moves": "H by 1.0 Å", "r2SCAN_energies_along_it_eV": [0.41, 0.81, 0.44, 0.11, 0.0], "is_the_highest": true}, {"hop": 2, "between": ["B", "A"], "largest_moves": "H by 2.1 Å", "r2SCAN_energies_along_it_eV": [0.41, 0.51, 0.61, 0.45, 0.12, 0.0]}, {"hop": 3, "between": ["A", "A"], "largest_moves": "H by 0.6 Å", "r2SCAN_energies_along_it_eV": [0.0, 0.08, 0.24, 0.08, 0.0]}], "a_sequence_of_hops_that_repeats": [1, 2, 3], "at_the_highest_saddle": "Nearest to the guest are 2 O at 1.25 Å."}, "r2SCAN_as_relaxed_by_sites_in_the_supercell_eV": {"80": 0.84, "320": 0.81, "80, for the larger cell's form and saddle": 0.84}, "structures": {"about": "The cells are the host's r²SCAN ones. The atoms are those within 4.5 Å of the guest, in Å from it, as r²SCAN relaxed them. The saddle needn't lie beside the lowest form.", "space_group": "Ia-3 (206)", "conventional_cell_ang": [[10.157, 0.0, 0.0], [0.0, 10.157, 0.0], [0.0, 0.0, 10.157]], "supercell_ang": [[-10.157, 10.157, 10.157], [10.157, -10.157, 10.157], [10.157, 10.157, -10.157]], "lowest_form": ["H 0.00 0.00 0.00", "O 0.61 0.39 -0.67", "O -1.12 0.56 1.28", "In -0.23 2.25 0.26", "O 1.22 -1.76 1.40", "In -0.19 -0.87 -2.40", "O -1.59 -1.75 -0.99", "In 2.43 -0.88 -0.10", "O 1.17 -2.21 -1.36", "In -0.20 -0.80 2.77", "In -2.75 -0.79 0.55", "In -0.19 -3.00 0.21", "O -1.54 -2.19 1.77", "O -1.53 2.89 -1.36", "O 1.15 2.90 1.79", "O 1.25 3.24 -1.00", "In 2.07 1.81 -2.40", "O -1.52 0.63 -3.28", "O 3.47 0.18 1.41", "O 3.45 0.62 -1.35", "O 1.25 0.21 -3.59", "O 1.15 0.64 3.71", "O -3.84 0.18 -0.99", "O -1.65 3.36 1.43", "In -2.40 1.76 2.76", "In 2.69 1.76 2.76", "In -3.07 1.75 -2.33", "O -3.91 0.64 1.78", "O -1.62 0.19 4.08"], "highest_saddle": ["H 0.00 0.00 0.00", "O -0.95 0.77 -0.23", "O 0.85 -0.88 -0.23", "In -0.26 -0.53 -2.04", "O 0.82 0.97 1.95", "O -1.54 -1.86 -0.89", "In -0.13 2.50 0.78", "In 2.40 -0.37 1.15", "In -0.18 -2.58 0.74", "In -2.71 -0.46 0.40", "O -1.58 -1.40 1.94", "O 1.20 -1.84 2.30", "O 1.16 0.96 -2.81", "In -0.14 -0.42 3.30", "O 1.18 3.22 -0.83", "O 3.50 0.51 -0.45", "O -1.64 0.58 -3.16", "In -2.36 2.15 -1.83", "O 0.87 -1.85 -3.23", "In 2.71 2.08 -1.80", "O -1.57 3.61 -0.46", "O -3.81 0.99 -0.83", "O 0.87 -4.00 -0.44", "In 2.12 -3.10 -1.95", "O -1.49 3.25 2.32", "O -3.81 0.54 1.93", "O 1.29 3.72 1.95", "O 3.60 1.03 2.33", "In 2.05 2.14 3.32"]}, "warnings_in_any_run_including_those_set_aside": {"cutoff_below_recommended": "The cutoff of 420 eV is below the recommended 500 eV.", "neb_end_point": "The first end point is at least 0.682 eV higher than another geometry on the same side of the energy maximum, so the barrier from this end point is underestimated.", "lost_moment": "An atom or the cell lost its initial magnetic moment."}, "run_times": ["a first look at one charge, with several r²SCAN relaxations side by side, in our DFT code (81 atoms): 151 s on 16 vCPUs (AMD EPYC).", "a stretch of the search, which is many r²SCAN relaxations and elastic bands, in our DFT code (81 atoms): 3,527 s on 16 vCPUs (AMD EPYC).", "r²SCAN single point, in our DFT code, 2 runs (81 atoms): 16 to 17 s each on 16 vCPUs (AMD EPYC).", "a stretch of the search, which is many r²SCAN relaxations and elastic bands, in our DFT code (321 atoms): 4,853 s on 32 vCPUs (AMD EPYC).", "r²SCAN single point, at the higher cutoff and on the finer mesh, in our DFT code, 4 runs (321 atoms): 469 to 542 s each on 16 vCPUs (AMD EPYC).", "relaxations in r²SCAN and then in HSE06, in our DFT code (81 atoms): 82 s on 16 vCPUs (AMD EPYC).", "elastic bands in r²SCAN and then in HSE06, with their ends' relaxations, in our DFT code, 3 runs (81 atoms): 259 to 273 s each on 16 vCPUs (AMD EPYC).", "HSE06 single point, in our DFT code (81 atoms): 60 s on 16 vCPUs (AMD EPYC).", "r²SCAN single points that test a closed shell against spin-polarised states, in our DFT code (321 atoms): 517 s on 32 vCPUs (AMD EPYC).", "r²SCAN single points that test a closed shell against spin-polarised states, in our DFT code, 2 runs (81 atoms): 53 to 58 s each on 16 vCPUs (AMD EPYC)."]}